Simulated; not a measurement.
{"material": "amorphous B₅₃C₂₆H₁₆Si₅ at 2.004 g/cm³", "family": "covalent amorphous films", "design": {"base": "B", "second": "H", "second_percent": 16, "third": "Si", "third_percent": 5, "fourth": "C", "fourth_percent": 26, "packing": 81}, "nominal_atomic_percent": {"B": 53.0, "C": 26.0, "H": 16.0, "Si": 5.0}, "method": "One cell of this glass, which learned potentials quenched from the melt and DFT then relaxed. One cell's values scatter about the glass's. Springs hindered gas molecules from forming while it was hot, and where there is Si they also hinder any O from bonding to C or H. The density is an input. So fast a quench leaves far more dangling bonds than a real film has, and the composition may really crystallise or unmix. VASP then calculated the cells in r²SCAN+rVV10 at one k-point, without spin. A learned potential proposes how the ions follow a strain or a field, and directions in which it slides are pinned. That can leave one cell's modulus a fifth too high. The moduli are Voigt's averages, an upper bound. Neighbours are counted within 0.4 Å of the sum of their covalent radii but not across four-membered rings, and their means are over the atoms other than hydrogen. The mean bond length averages each kind of bond's median, and leaves out bonds to hydrogen. The formation energy is from the elements' crystals and molecules, with no correction. The electrons' responses are plain r²SCAN's. The spectrum is of independent electrons on a finer mesh, with the empty bands raised by HSE06's shift. The index is at 633 nm, from ε∞ in a finite field, with that spectrum's dispersion.", "check_against_measurements": {"summary": "Against measurements on deposited films, at their measured densities, this method's mean error, and its root-mean-square error in a change, were: Young's modulus 15% high and 31% (9 cases, and 4 with no value); index 31% high and 76% (10 cases, and 7 with no value); dielectric constant κ 4% low and 23% (13 cases, and 1 with no value). Over amorphous materials of all sorts, they were 1% high and 2% for 50 bond lengths, and 1% high and 13% for 53 coordination numbers. The index did no better than predicting no change. No formation energy or thermal conductivity was compared.", "properties": {"Young's modulus": {"bar": "missed, with an error in a change of 31%, against a bar of 22% and 143% for predicting no change", "least_change_taken_as_resolved": "37%"}, "dielectric constant κ": {"bar": "missed, with an error in a change of 23%, against a bar of 15% and 40% for predicting no change", "least_change_taken_as_resolved": "27%"}, "mean bond length": {"bar": "missed, with an error in a change of 2.7% among films, against a bar of 2% and 22% for predicting no change", "least_change_taken_as_resolved": "4%"}, "mean coordination number": {"bar": "missed, with an error in a change of 13% (15% among films), against a bar of 10% and 69% for predicting no change", "least_change_taken_as_resolved": "17%"}}, "failed": {"refractive index": "an error in a change of 76%, against a bar of 3.5% and 18% for predicting no change"}}, "atoms_in_the_cell": {"B": 61, "C": 30, "H": 19, "Si": 5}, "density_g_per_cm3": 2.004, "youngs_modulus_gpa": 183.797, "mean_coordination": 4.531, "mean_bond_length_angstrom": 1.72, "formation_energy_ev_per_atom": 0.267, "pressure_gpa": -1.701, "bulk_modulus_gpa": 114.482, "shear_modulus_gpa": 74.567, "failures": [], "structure_from_the_learned_potential": {"cubic_cell_side_angstrom": 9.923, "positions_angstrom": {"B": [[5.17, 4.236, 7.106], [9.882, 1.845, 6.83], [8.325, 1.285, 3.882], [9.868, 4.872, 0.342], [4.577, 2.266, 0.582], [4.579, 2.007, 8.73], [8.78, 7.129, 8.464], [1.728, 6.69, 0.827], [0.054, 0.077, 2.144], [1.218, 2.709, 8.776], [6.255, 5.08, 5.929], [7.11, 1.933, 8.512], [4.858, 4.81, 8.578], [5.692, 7.618, 8.667], [4.004, 7.728, 9.124], [9.495, 4.072, 5.091], [1.882, 1.2, 8.638], [6.776, 8.65, 9.835], [0.684, 7.586, 3.277], [1.765, 8.747, 0.584], [8.175, 2.681, 2.77], [5.064, 8.746, 0.083], [5.807, 2.81, 7.799], [2.204, 7.808, 2.1], [2.866, 9.167, 5.85], [2.39, 4.176, 2.358], [8.257, 3.015, 9.372], [1.783, 4.242, 7.406], [0.436, 2.607, 5.424], [2.601, 0.279, 0.036], [7.756, 1.544, 0.095], [3.8, 3.604, 9.49], [4.367, 0.592, 9.825], [2.354, 4.806, 4.303], [8.823, 2.127, 1.229], [3.442, 4.265, 7.8], [7.71, 1.104, 2.175], [8.376, 5.525, 8.066], [6.686, 6.804, 6.267], [0.433, 7.661, 8.544], [1.361, 3.597, 0.363], [0.683, 4.332, 8.764], [1.739, 0.124, 3.578], [7.433, 0.2, 9.099], [1.129, 4.217, 5.8], [1.602, 1.731, 0.588], [2.924, 2.631, 8.193], [0.699, 5.341, 4.485], [6.433, 5.591, 3.708], [4.535, 3.559, 3.809], [9.379, 7.486, 0.311], [6.022, 3.386, 5.962], [3.445, 0.641, 8.273], [6.058, 0.093, 0.589], [6.133, 1.33, 4.399], [9.221, 2.752, 4.109], [3.29, 1.356, 1.139], [2.114, 5.613, 8.539], [7.58, 8.391, 8.275], [7.909, 4.223, 5.921], [4.293, 7.657, 1.195]], "C": [[7.695, 5.912, 2.842], [0.416, 1.35, 8.143], [1.041, 6.436, 2.284], [5.037, 6.259, 9.154], [2.75, 5.709, 0.18], [7.857, 7.494, 9.886], [2.738, 4.292, 0.751], [8.907, 4.405, 9.071], [0.392, 8.648, 9.778], [6.282, 0.517, 2.065], [0.216, 6.279, 0.953], [3.73, 7.822, 2.703], [1.148, 8.957, 2.667], [8.668, 0.069, 2.919], [5.163, 4.86, 3.116], [2.933, 8.09, 8.078], [0.221, 1.237, 1.133], [7.437, 0.996, 5.198], [4.043, 6.454, 0.264], [0.309, 6.917, 4.643], [5.594, 0.433, 3.232], [6.402, 7.956, 7.282], [5.916, 6.389, 4.978], [7.576, 5.538, 6.729], [1.409, 5.189, 3.0], [2.766, 0.297, 4.701], [1.827, 7.095, 7.871], [5.289, 2.593, 4.824], [2.979, 3.415, 3.635], [3.136, 9.288, 7.343]], "H": [[5.919, 8.837, 6.856], [8.282, 9.049, 3.297], [5.128, 4.765, 2.027], [0.286, 3.819, 1.144], [3.34, 0.827, 2.286], [8.619, 5.521, 3.258], [5.532, 2.687, 1.153], [2.79, 8.039, 5.445], [1.628, 6.971, 6.811], [7.586, 9.876, 5.483], [4.491, 2.044, 5.351], [9.141, 6.958, 4.754], [7.376, 3.543, 2.778], [3.156, 5.752, 4.794], [7.595, 5.462, 1.858], [0.644, 7.454, 5.526], [7.811, 6.992, 2.722], [7.338, 6.568, 0.2], [1.355, 1.284, 3.193]], "Si": [[9.508, 0.352, 9.456], [2.1, 2.083, 4.542], [4.391, 6.376, 3.873], [7.726, 2.212, 6.603], [3.97, 9.587, 3.346]]}}, "structure_relaxed_by_dft": {"cubic_cell_side_angstrom": 9.923, "positions_angstrom": {"B": [[5.169, 4.171, 7.135], [9.871, 1.84, 6.846], [8.339, 1.316, 3.879], [9.908, 4.859, 0.325], [4.543, 2.28, 0.681], [4.646, 2.042, 8.849], [8.815, 7.134, 8.39], [1.723, 6.698, 0.877], [0.036, 0.046, 2.179], [1.25, 2.684, 8.756], [6.247, 5.108, 5.955], [7.1, 1.906, 8.548], [4.809, 4.824, 8.568], [5.645, 7.601, 8.584], [3.984, 7.689, 9.149], [9.427, 4.064, 5.205], [1.969, 1.206, 8.575], [6.837, 8.692, 9.792], [0.626, 7.559, 3.319], [1.804, 8.723, 0.506], [8.215, 2.737, 2.766], [5.115, 8.714, 0.007], [5.871, 2.87, 7.886], [2.188, 7.866, 2.088], [2.91, 9.17, 5.856], [2.372, 4.189, 2.37], [8.288, 3.038, 9.335], [1.748, 4.311, 7.41], [0.407, 2.577, 5.405], [2.637, 0.264, 0.032], [7.892, 1.533, 0.082], [3.779, 3.591, 9.53], [4.392, 0.582, 9.882], [2.287, 4.773, 4.316], [8.868, 2.143, 1.265], [3.423, 4.189, 7.809], [7.688, 1.153, 2.152], [8.423, 5.547, 8.018], [6.719, 6.857, 6.228], [0.506, 7.653, 8.493], [1.365, 3.578, 0.364], [0.69, 4.295, 8.754], [1.685, 0.092, 3.658], [7.548, 0.2, 9.046], [1.134, 4.236, 5.798], [1.599, 1.747, 0.625], [2.998, 2.575, 8.202], [0.626, 5.336, 4.502], [6.385, 5.632, 3.649], [4.532, 3.568, 3.817], [9.395, 7.482, 0.278], [6.066, 3.42, 5.942], [3.533, 0.594, 8.303], [5.978, 9.882, 0.728], [6.12, 1.347, 4.427], [9.251, 2.874, 4.072], [3.271, 1.333, 1.172], [2.136, 5.613, 8.56], [7.672, 8.455, 8.215], [7.8, 4.193, 5.919], [4.342, 7.647, 1.205]], "C": [[7.624, 5.969, 2.78], [0.494, 1.32, 8.12], [0.972, 6.423, 2.301], [4.999, 6.283, 9.092], [2.733, 5.727, 0.194], [7.888, 7.507, 9.759], [2.755, 4.3, 0.772], [8.94, 4.396, 8.986], [0.444, 8.616, 9.741], [6.284, 0.516, 2.123], [0.189, 6.273, 0.954], [3.731, 7.837, 2.687], [1.109, 8.933, 2.757], [8.642, 0.087, 2.937], [5.121, 4.88, 3.112], [2.977, 8.067, 8.066], [0.242, 1.183, 1.143], [7.454, 1.023, 5.196], [4.046, 6.466, 0.289], [0.23, 6.907, 4.671], [5.594, 0.417, 3.311], [6.437, 7.994, 7.267], [5.891, 6.383, 4.974], [7.579, 5.602, 6.678], [1.353, 5.165, 3.001], [2.764, 0.306, 4.719], [1.87, 7.068, 7.826], [5.308, 2.627, 4.822], [2.983, 3.417, 3.638], [3.183, 9.276, 7.337]], "H": [[5.935, 8.875, 6.841], [8.228, 9.081, 3.331], [5.038, 4.759, 2.028], [0.274, 3.819, 1.133], [3.28, 0.764, 2.302], [8.54, 5.529, 3.172], [5.482, 2.683, 1.293], [2.851, 8.034, 5.427], [1.681, 6.938, 6.756], [7.607, 9.892, 5.456], [4.523, 2.052, 5.362], [9.054, 6.936, 4.751], [7.325, 3.528, 2.8], [3.087, 5.701, 4.834], [7.504, 5.56, 1.774], [0.549, 7.441, 5.566], [7.783, 7.052, 2.707], [7.327, 6.589, 0.019], [1.299, 1.252, 3.238]], "Si": [[9.618, 0.323, 9.447], [2.081, 2.068, 4.505], [4.333, 6.384, 3.887], [7.817, 2.15, 6.653], [3.984, 9.56, 3.377]]}}, "run_times": ["melt and quenches on learned NEPs in LAMMPS, and an anneal on PET-MAD-S 1.6, 6 runs (113 to 115 atoms): 3,636 to 8,027 s each on 4 vCPUs (AMD EPYC, Intel Xeon).", "r²SCAN+rVV10 relaxation in VASP, 6 runs (113 to 115 atoms): 385 to 810 s each on 16 vCPUs (AMD EPYC, Intel Xeon).", "r²SCAN response to a field in VASP, 3 runs (113 to 114 atoms): 1,117 to 1,784 s each on 16 vCPUs (AMD EPYC, Intel Xeon).", "r²SCAN+rVV10 force constants in VASP, 3 runs (113 to 114 atoms): 386 to 520 s each on 16 vCPUs (AMD EPYC, Intel Xeon).", "r²SCAN+rVV10 elastic constants in VASP, 6 runs (113 to 115 atoms): 478 to 1,026 s each on 16 vCPUs (AMD EPYC, Intel Xeon).", "HSE06 levels in VASP, 4 runs (113 to 114 atoms): 61 to 90 s each on 16 vCPUs (AMD EPYC, Intel Xeon).", "r²SCAN optical spectrum in VASP, 4 runs (113 to 114 atoms): 138 to 360 s each on 16 vCPUs (AMD EPYC).", "r²SCAN response to a field in VASP, with no result: 54 s on 16 vCPUs (AMD EPYC)."]}